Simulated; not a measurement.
{"formula": "Ti4IrIn", "space_group": "C2/m", "property": "relaxed structure and formation energy", "method": {"name": "r²SCAN", "program": "dft", "known_error": "On alloys and other crystals with few anions or none in our tests, it missed measured formation enthalpies by 0.05 eV per atom and volumes by 1.5% on average. Its competing phases and elements may have used any of our builds. Put on one zero, their energies agreed within 0.13 meV per atom in nine of ten, but about one magnetic run in fifty ended in another state."}, "notes": ["A learned potential took the relaxation's first steps, and DFT finished it. No distortion of lower symmetry was looked for, except any that an order of spins or orbitals brings, so the crystal may be unstable against one.", "The values with spin–orbit coupling rest on a further run, with no atom moved. All the others leave it out.", "The hull is built from a list of measured and predicted phases of these elements, in the same method. Most of those were relaxed by a learned potential and then loosely by DFT, which in a few left the potential's cell as it was.", "In our tests the cohesive energies of 22 transition metals missed by 0.4 eV per atom on average, and a compound carries its elements' errors in proportion.", "The states at the Fermi level are averaged over about 0.1 eV.", "A label such as Ti1 counts that element's sites, in the structure's order.", "The formation energy is relative to ω-Ti (lower in r²SCAN than its usual form), fcc Ir and tetragonal In.", "Our list of phases has no other structure of this formula, so none was compared."], "values": {"formation_energy_eV_per_atom": -0.438, "energy_above_hull_meV_per_atom": 66, "cohesive_energy_eV_per_atom": 5.15, "band_gap_eV": 0.0, "states_at_fermi_level_per_eV_per_atom": 0.61, "unenhanced_sommerfeld_coefficient_mJ_per_K2_per_mol_of_atoms": 1.43, "density_g_per_cm3": 8.23, "volume_Å3_per_atom": 16.77, "magnetic_order": "none", "formation_energy_with_spin_orbit_eV_per_atom": -0.439, "band_gap_with_spin_orbit_eV": 0.0, "states_at_fermi_level_with_spin_orbit_per_eV_per_atom": 0.6, "dimensions_of_bonding": 3, "is_polar": false, "nearest_neighbours_Å": {"Ti–Ir": 2.68, "Ti–In": 2.85}, "neighbours": {"Ti1": "2 Ir at 2.75 Å, 8 Ti at 2.81 to 3.25 Å and 3 In (2 at 2.88 and 1 at 3.23 Å)", "Ti2": "2 Ir at 2.68 Å, 8 Ti at 2.72 to 3.25 Å and 2 In at 2.85 Å", "Ir": "8 Ti (4 at 2.68 and 4 at 2.75 Å), 2 Ir at 3.15 Å and 2 In at 3.26 Å", "In": "10 Ti (4 at 2.85, 4 at 2.88 and 2 at 3.23 Å), 2 In at 3.15 Å and 2 Ir at 3.26 Å"}, "lowest_mixture_of_other_formulas": [{"formula": "Ti2In", "space_group": "I4/mmm", "share_of_atoms": 0.5, "formation_energy_eV_per_atom": -0.227, "structure_is_from": "OQMD"}, {"formula": "Ti2Ir", "space_group": "I4/mmm", "share_of_atoms": 0.5, "formation_energy_eV_per_atom": -0.781, "structure_is_by_analogy": true}], "energy_above_that_mixture_meV_per_atom": 66}, "structure": {"cell": {"a": 10.318, "b": 3.152, "c": 6.515, "beta": 108.24}, "sites": [["Ti", "4i", 0.3296, 0, 0.6826], ["Ti", "4i", 0.339, 0, 0.1487], ["Ir", "2a", 0, 0, 0], ["In", "2c", 0, 0, 0.5]], "relaxed_in": "r²SCAN", "before_relaxation": {"source": "a calculated one from the Alexandria database", "space_group": "C2/m", "cell": {"a": 10.249, "b": 3.214, "c": 6.523, "beta": 108.43}, "sites": [["Ti", "4i", 0.3299, 0, 0.6847], ["Ti", "4i", 0.339, 0, 0.1476], ["Ir", "2a", 0, 0, 0], ["In", "2c", 0, 0, 0.5]]}}, "notes_on_the_results": {"notes": ["No lower state came from starting with parallel spins."]}, "run_times": {"relaxation_and_ground_state": ["The learned potential PET-MAD, first guess at the structure, which DFT may not use (6 atoms): 9 s on 4 vCPUs (Intel Xeon).", "r²SCAN single point, 5 runs (6 atoms): from 10 s (400 k-points, light settings) to 23 s (972 k-points) on 4 vCPUs (AMD EPYC), summing to 79 s.", "r²SCAN relaxation (6 atoms, 432 k-points, 6 steps): 12 s on 16 vCPUs (AMD EPYC).", "r²SCAN single point with band energies (6 atoms, 480 k-points, bands at 614 k-points): 10 s on 16 vCPUs (AMD EPYC).", "r²SCAN single point with density of states (6 atoms, 225 k-points, 1,800-point k-mesh for the density of states): 9 s on 16 vCPUs (AMD EPYC).", "r²SCAN+SOC single point with density of states (6 atoms, 225 k-points, 1,800-point k-mesh for the density of states): 25 s on 16 vCPUs (AMD EPYC).", "Together these used 21 vCPU-minutes."]}}